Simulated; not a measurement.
{"formula": "Na3HfF7", "space_group": "Cm", "property": "band gap", "method": {"name": "HSE06, without phonons or spin–orbit coupling, but for the values that name the coupling", "program": "dft"}, "notes": ["The change that spin–orbit coupling makes to the gap is from HSE06 made self-consistent with it.", "Coordinates of k are in the reciprocal axes of the conventional cell."], "structure": {"cell": {"a": 7.568, "b": 7.704, "c": 6.193, "beta": 124.07}, "sites": [["Na", "2a", 0, 0, 0], ["Na", "4b", 0.0234, 0.2692, 0.5591], ["Hf", "2a", 0.469, 0, 0.0208], ["F", "2a", 0.1396, 0, 0.7593], ["F", "2a", 0.3607, 0, 0.2621], ["F", "2a", 0.662, 0, 0.8855], ["F", "4b", 0.1724, 0.3252, 0.2989], ["F", "4b", 0.3912, 0.2311, 0.8203]], "relaxed_in": "r²SCAN", "starting_structure": "a calculated one from the Materials Project"}, "values": {"band_gap_eV": 8.52, "gap_type": "indirect", "valence_top_at": "zone-boundary point k = (0, 0, 0.5)", "conduction_bottom_at": "Γ", "least_direct_gap_eV": 8.65, "least_direct_gap_at": "Γ", "band_gap_with_spin_orbit_eV": 8.52, "least_direct_gap_with_spin_orbit_eV": 8.65}, "ground_state": {"method": "r²SCAN", "program": "dft", "energy_above_hull_meV_per_atom": 15, "band_gap_eV": 7.13, "band_gap_with_spin_orbit_eV": 7.13, "magnetic_order": "none"}, "notes_on_the_results": {"on_the_method": {"known_error": "In our tests on 19 halides to which it gave over 6 eV, HSE06 was 2 eV narrower than the measured gap on average."}}, "run_times": {"this_property": ["HSE06 single point with band energies, 2 runs (11 atoms): 9 s (36 k-points, bands at 4 k-points) and 11 s (3×3×3 k-mesh, bands at 1 k-point) on 16 vCPUs.", "HSE06+SOC single point with band energies (11 atoms, 3×3×3 k-mesh, bands at 1 k-point): 63 s on 16 vCPUs (Intel Xeon).", "Together these used 22 vCPU-minutes."]}}